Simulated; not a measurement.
{"formula": "Sc7SbS5", "space_group": "Cmcm", "property": "plasma frequency and Fermi velocity", "method": {"name": "r²SCAN", "program": "The DFT code and BoltzTraP2 26.3.1", "known_error": "In our tests on 28 metals, its plasma frequencies missed the measured ones by 13% in the median and were mostly too high, most of all in the magnets Fe and FeSn, at 1.7 and 2.6 times the measured."}, "notes": ["BoltzTraP2 interpolated the bands from 1362 irreducible k-points. The sums over the Fermi surface are at 300 K, without spin–orbit coupling. The plasma frequency is Drude's, unscreened. All electrons are taken to have one mean free path λ, which isn't calculated. Correlations that make electrons heavier are left out."], "structure": {"cell": {"a": 3.745, "b": 12.142, "c": 21.814}, "sites": [["Sc", "4c", 0, 0.4832, 0.25], ["Sc", "8f", 0, 0.0955, 0.6143], ["Sc", "8f", 0, 0.1755, 0.1735], ["Sc", "8f", 0, 0.3602, 0.5364], ["Sb", "4c", 0, 0.803, 0.25], ["S", "4a", 0, 0, 0], ["S", "8f", 0, 0.2747, 0.0716], ["S", "8f", 0, 0.4555, 0.6403]], "relaxed_in": "r²SCAN", "starting_structure": "a calculated one from the Alexandria database"}, "values": {"plasma_frequency_eV": 2.32, "rms_fermi_velocity_1e5_m_per_s": 2.42, "resistivity_times_mean_free_path_1e-16_ohm_m2": 24.0, "lowest_plasma_frequency_eV": 1.93, "highest_plasma_frequency_eV": 2.57, "resistivity_times_mean_free_path_along_best_axis_1e-16_ohm_m2": 19.2, "resistivity_times_mean_free_path_along_worst_axis_1e-16_ohm_m2": 34.2}, "ground_state": {"method": "r²SCAN", "program": "dft", "energy_above_hull_meV_per_atom": 17, "magnetic_order": "none"}, "notes_on_the_results": {"notes": ["The plasma frequency is 2.57 eV along a, 2.40 along b and 1.93 along c, with a root mean square of 2.32. On their own k-mesh, these sums have 0.67 states per eV and atom at the Fermi level.", "The resistivity times λ is 19.2 × 10⁻¹⁶ Ω m² along a, 23.0 along b and 34.2 along c, with a harmonic mean of 24.0."]}, "run_times": {"this_property": ["r²SCAN single point with band energies, 10 runs (26 atoms, 96 k-points): from 33 s (bands at 54 k-points) to 2.0 min (bands at 681 k-points) on 16 vCPUs, summing to 15 min.", "BoltzTraP2, band interpolation and Boltzmann transport, 5 runs (26 atoms, 12 bands): from 2 s (54 irreducible k-points) to 8 s (1,362 irreducible k-points) on 4 vCPUs (AMD EPYC), summing to 18 s.", "Together these used 4.0 vCPU-hours."]}}